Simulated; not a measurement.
{"formula": "Rb4Mg3F10", "space_group": "I4/mmm", "property": "effective masses", "method": {"name": "r²SCAN without spin–orbit coupling or phonons, as the bare bands' conductivity masses, averaged over each edge's carriers at 300 K", "program": "The DFT code and BoltzTraP2 26.3.1", "known_error": "We have no test on bands as narrow as its holes', whose masses depend strongly on the functional, and whose real carriers often hop as small polarons, while in our tests the electrons' masses of 12 semiconductors were 8% off HSE06's."}, "notes": ["A carrier's mass is the harmonic mean over directions.", "The distance to the next band is the least at one k-point, among the states within 0.1 eV of the edge.", "Values are capped at 50 mₑ. A heavier mass is only rough, and the interpolation's noise can make it far too light.", "Coordinates of k are in the reciprocal axes of the conventional cell.", "The remaining notes are on the crystal's structure and ground state.", "The gap of a halide in r²SCAN is typically 25 to 35% too narrow, by our tests."], "values": {"electron_mass_mₑ": 0.7, "electron_masses_by_direction_mₑ": {"in the ab plane": 0.55, "along c": 1.6}, "electron_density_of_states_mass_mₑ": 0.7, "effective_density_of_conduction_states_at_300_K_per_cm3": 1.5e+19, "conduction_bottom_at": "Γ", "distance_to_the_next_conduction_band_eV": 0.89, "hole_mass_mₑ": 13, "hole_masses_by_direction_mₑ": {"in the ab plane": 9.2, "along c": "over 50"}, "hole_density_of_states_mass_mₑ": 12, "effective_density_of_valence_states_at_300_K_per_cm3": 1.1e+21, "valence_top_at": "zone-boundary point k = (0.5, 0.5, 0)", "distance_to_the_next_valence_band_eV": 0.0}, "structure": {"cell": {"a": 4.057, "c": 30.031}, "sites": [["Rb", "4e", 0, 0, 0.2965], ["Rb", "4e", 0, 0, 0.4323], ["Mg", "2a", 0, 0, 0], ["Mg", "4e", 0, 0, 0.1353], ["F", "4c", 0, 0.5, 0], ["F", "4e", 0, 0, 0.0676], ["F", "4e", 0, 0, 0.2016], ["F", "8g", 0, 0.5, 0.1354]], "relaxed_in": "r²SCAN", "starting_structure": "a calculated one from the Alexandria database"}, "ground_state": {"method": "r²SCAN", "program": "dft", "energy_above_hull_meV_per_atom": 0, "magnetic_order": "none"}, "notes_on_the_results": {"notes": ["Holes, whose edge lies at the zone-boundary point k = (0.5, 0.5, 0): 9.15 mₑ in the ab plane and 98 along c, with a harmonic mean of 13.1. Their density-of-states mass, with all bands and valleys, is 12.5 mₑ. At the edge's own wavevector, the next band lies 0.02 eV lower. Among the states within 0.1 eV of the edge, that vertical distance falls to zero."]}, "run_times": {"this_property": ["r²SCAN single point with band energies, 2 runs (17 atoms, 49 k-points): 5 s (bands at 1 k-point) and 12 s (bands at 30 k-points) on 4 vCPUs.", "r²SCAN single point with band energies, 4 runs (17 atoms, 49 k-points): from 7 s (bands at 116 k-points) to 19 s (bands at 320 k-points) on 16 vCPUs (AMD EPYC), summing to 50 s.", "BoltzTraP2, band interpolation and Boltzmann transport (17 atoms, 11 bands, 170 irreducible k-points): 7 s on 4 vCPUs (AMD EPYC).", "Together these used 15 vCPU-minutes."]}}